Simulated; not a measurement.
{"formula": "Nb2(PO4)3", "space_group": "C2/c", "property": "surface energy and work function", "of": {"face": "(1 1 0)", "termination": "half a plane of O, with P at 0.21 Å and O at 0.38 Å beneath it as cut"}, "method": {"name": "r²SCAN on a slab", "program": "dft"}, "notes": ["The cut leaves half of one plane on each side, and a face that ends in a whole plane can have very different values.", "The cut breaks 5.8 P–O (1.53 Å) and 2.9 Nb–O (1.99 Å) bonds per nm², for the two new faces together.", "The slab is bare and stoichiometric. A learned potential (PET-OMat) chose its cut and starting positions, from which r²SCAN relaxed it.", "The remaining notes are on the crystal's structure and ground state.", "Without a U, r²SCAN can turn an insulating oxide or halide with moments into a metal.", "r²SCAN can give a metal moments that are too large, or that the real one lacks, and can choose the wrong order."], "caution": "Some of these results are doubtful; see the notes after them.", "values": {"surface_energy_J_per_m2": null, "work_function_eV": null}, "structure": {"cell": {"a": 15.166, "b": 8.751, "c": 8.925, "beta": 123.86}, "sites": [["Nb", "8f", 0.1073, 0.2491, 0.0757], ["P", "4e", 0, 0.4673, 0.25], ["P", "8f", 0.1404, 0.1114, 0.7449], ["O", "8f", 0.0465, 0.1822, 0.5738], ["O", "8f", 0.0653, 0.4318, 0.9176], ["O", "8f", 0.0768, 0.3682, 0.2331], ["O", "8f", 0.133, 0.138, 0.9064], ["O", "8f", 0.1421, 0.0625, 0.2191], ["O", "8f", 0.2429, 0.1789, 0.7789]], "relaxed_in": "r²SCAN", "starting_structure": "a measured one from the Crystallography Open Database", "slab": {"atoms": 68, "thickness_A": 14.4, "surface_cell": {"a": 8.76, "b": 8.93, "gamma": 118.9}}}, "ground_state": {"method": "r²SCAN", "program": "dft", "energy_above_hull_meV_per_atom": 0, "magnetic_order": "ferromagnetic", "kind_of_order_is_decided_in_this_method": false}, "notes_on_the_results": {"notes": ["The slab, or the cell that it's set against, may not have kept the crystal's state of spins and orbitals. So its figures are unreliable, and none is given as a value.", "The remaining notes are on the crystal's structure and ground state.", "The crystal's relaxation began in space group R-3c with 34 atoms in the primitive cell, and didn't keep that symmetry.", "The magnetic order is undecided, since the lowest states are too close to rank with confidence.", "The ground state's Fermi level lies about 0.2 eV above a gap of about 3.4 eV, with 2 electrons between them for every 34 atoms."], "on_the_method": {"known_error": "None applies, since it gives no value."}}, "run_times": {"this_property": ["The learned potential PET-OMat, first guess at the structure, which DFT may not use (34 atoms): 16 s on 4 vCPUs (AMD EPYC).", "The learned potential PET-OMat, screening and relaxations of candidate slabs, 4 runs: from 2.0 min (at most 96 atoms, 1 face) to 15 min (at most 200 atoms, 9 faces) on 16 vCPUs, summing to 27 min.", "r²SCAN relaxation in a fixed cell, 6 runs (68 atoms, 25 k-points, spin-polarised, cell with vacuum): from 3.1 min (9 steps) to 5.9 min (10 steps) on 16 vCPUs (AMD EPYC), summing to 25 min.", "r²SCAN single point, 8 runs: from 70 s (68 atoms, 49 k-points, cell with vacuum) to 3.6 min (34 atoms, 539 k-points, spin-polarised) on 16 vCPUs (AMD EPYC), summing to 20 min.", "r²SCAN single point with band energies, 3 runs (68 atoms, 49 k-points, cell with vacuum): from 99 s (bands at 20 k-points) to 3.6 min (bands at 16 k-points, spin-polarised) on 16 vCPUs (AMD EPYC), summing to 7.2 min.", "Together these used 21 vCPU-hours.", "These runs were for 4 cuts of its faces together."]}}